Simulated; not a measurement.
{"formula": "Zr5Mn4Ni", "space_group": "P4/mmm", "property": "optical response and colour of a metal", "method": {"name": "r²SCAN", "program": "dft", "known_error": "In our tests on 21 metals, its reflectance near 633 nm missed the measured one by 4 percentage points in the median, but by 19 to 28 in copper, TiN and AuAl₂, and in an earlier test by 38 in VN."}, "notes": ["The spectrum is that of independent particles, without local fields or spin–orbit coupling. The free electrons' damping isn't calculated, but taken as 0.1 eV. The transitions between bands are smeared by 0.1 eV, and their lifetimes, which would smooth peaks and dips, are left out.", "A reflectance is a flat surface's at normal incidence, and the colour is that of its mirror reflection in daylight. They and ε are means over polarisations. The film is free-standing and has that mean ε, and the sunlight is AM1.5G. The sphere is far smaller than the wavelength, and a value for a range is a mean over photon energy.", "These are the figures of the magnetic order that is given, and can change much with that order. The plasma energy and colour can be far off if the moments are false.", "The lowest plasmon is taken as the first energy at which ε₁ rises through zero with an ε₂ under 2, or under 5 if that zero is sharp. The strongest peak of energy loss can lie far higher. Over 8 eV ε₁ often grazes zero, so the plasmon can be many eV wide, and another zero could have counted. Its energy hasn't been tested against measurement.", "The remaining notes are on the crystal's structure and ground state.", "r²SCAN can give a metal moments that are too large, or that the real one lacks, and can choose the wrong order.", "r²SCAN's large moments on Mn made several metals' volumes over 5% too large in our tests."], "caution": "The crystal's structure or ground state is in some doubt; see the notes after the results.", "values": {"unscreened_plasma_energy_of_free_electrons_eV": 3.24, "least_unscreened_plasma_energy_over_polarisations_eV": 1.72, "polarisation_of_plasmon_and_onset": "across c", "lowest_plasmon_eV": 15.41, "interband_onset_eV": null, "reflectance_percent": {"450 nm": 52, "550 nm": 59, "633 nm": 61, "650 nm": 61}, "permittivity_at_633_nm": {"ε1": -5.4, "ε2": 25}, "interband_ε2": {"0.5 eV": 69, "0.75 eV": 47, "1 eV": 41, "1.25 eV": 36, "1.5 eV": 33, "2 eV": 24, "3 eV": 12, "5 eV": 8.4}, "plasmonic_quality_−ε1/ε2_at_633_nm": 0.22, "colour_CIELAB": {"L*": 81, "a*": 0, "b*": 6, "C*": 6}, "sunlight_absorbed_by_an_opaque_piece_percent": 39, "daylight_through_a_10_nm_film_percent": 22, "width_of_hyperbolic_range_eV": 0.0, "absorption_of_a_small_sphere_in_water_um2_per_um3": {"400 to 700 nm": 16, "700 to 1350 nm": 4.2}, "mean_interband_ε2_from_800_to_2500_nm": 43}, "structure": {"cell": {"a": 3.09, "c": 19.211}, "sites": [["Zr", "1a", 0, 0, 0], ["Zr", "2g", 0, 0, 0.2056], ["Zr", "2g", 0, 0, 0.4116], ["Mn", "2h", 0.5, 0.5, 0.1044], ["Mn", "2h", 0.5, 0.5, 0.3099], ["Ni", "1d", 0.5, 0.5, 0.5]], "relaxed_in": "r²SCAN", "starting_structure": "a guess, made by putting other elements into a known structure and scaling its cell"}, "ground_state": {"method": "r²SCAN", "program": "dft", "energy_above_hull_meV_per_atom": 115, "magnetic_order": "ferrimagnetic", "kind_of_order_is_decided_in_this_method": false}, "notes_on_the_results": {"notes": ["The free electrons' plasma energy is 3.24 eV (3.8 across c and 1.7 along c). The plasmon is given for light polarised across c, where the crystal conducts best. That polarisation's ε₁ first rises through zero at 3.58 eV, but with an ε₂ of 12 that is too damped to count as a plasmon. The lowest zero that is sharp, or has little loss, is the plasmon at 15.41 eV.", "For light polarised across c, the ε₂ of the transitions between bands is already over 1 at 0.3 eV, the lowest energy that is looked at, so no onset is given. A clear window, in which it stays under 1 just above the plasmon, is looked for only where the plasmon lies under 5 eV.", "The absorption of a small sphere of it in water has no strong, clear peak between 0.5 and 5 eV, but rises to 62 μm² per μm³ by 5 eV. The sphere's plasmon needs ε₁ near −3.5 and a small ε₂.", "From 0.3 eV, the lowest energy that is looked at, to 1.50 eV, ε₁ is negative for one polarisation and positive for another, and that is the widest of several such stretches. But to count as hyperbolic it has to be larger in size than ε₂ in both, and no such range is 0.05 eV wide. Within that stretch it comes nearest at 0.64 eV, where ε is −20 + 59i across c and 9.8 + 56i along c.", "The remaining notes are on the crystal's structure and ground state.", "The crystal's relaxation moved far from the starting structure.", "The magnetic order is undecided, since the lowest states are too close to rank with confidence.", "Against the structure on which the magnetic orders were first compared, the lowest one's relaxation strains the crystal by up to 2.7%."]}, "run_times": {"this_property": ["r²SCAN single point with independent-particle optics (10 atoms, 484 k-points, 242-point k-mesh for the optics, 176 bands, k·p interpolation between the k-points, spin-polarised): 79 s on 16 vCPUs (AMD EPYC)."]}}